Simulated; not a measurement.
{"formula": "Sr2MgAu2", "space_group": "Immm", "property": "electric field gradients and quadrupole couplings", "method": {"name": "r²SCAN", "program": "dft", "known_error": "These runs use's own PAW data, which differ from the ground state's."}, "notes": ["The gradients are for atoms at rest. Vzz is the tensor's principal value of largest size. A coupling is the size of eQVzz/h, for the isotope's tabulated quadrupole moment Q (Stone, IAEA, INDC(NDS)-0833, 2021).", "Spin–orbit coupling is left out, which can move the gradients at and beside Au. In our tests it moved some heavy elements' by next to nothing, and Bi's in Bi₂Se₃ by over half."], "caution": "Some of these results are doubtful; see the notes after them.", "values": {"sites": {"Sr": {"Vzz_1e21_V_per_m2": -1.32, "asymmetry": 0.35, "isotope": "87Sr", "quadrupole_coupling_size_MHz": 9.77, "highest_NQR_line_MHz": 1.61}, "Mg": {"Vzz_1e21_V_per_m2": 1.89, "asymmetry": 0.21, "isotope": "25Mg", "quadrupole_coupling_size_MHz": 9.12, "highest_NQR_line_MHz": 2.71}, "Au": {"Vzz_1e21_V_per_m2": 16.6, "asymmetry": 0.31, "Vzz_axis": "along c", "isotope": "197Au", "quadrupole_coupling_size_MHz": 219, "highest_NQR_line_MHz": 112}}}, "structure": {"cell": {"a": 4.389, "b": 6.703, "c": 9.448}, "sites": [["Sr", "4i", 0, 0, 0.3008], ["Mg", "2b", 0, 0.5, 0.5], ["Au", "4g", 0, 0.2651, 0]], "relaxed_in": "r²SCAN", "starting_structure": "a calculated one from the Alexandria database"}, "ground_state": {"method": "r²SCAN", "program": "dft", "energy_above_hull_meV_per_atom": 38, "magnetic_order": "none"}, "notes_on_the_results": {"notes": ["By Löwdin's projections in the DFT code, Au's d orbitals hold 9.74 electrons, and dxy + dx²−y² − (dxz + dyz)/2 − dz² is +0.02, with z along the axis of Vzz. These counts move charge from anions to cations, so they compare only between sites with like neighbours, and to about 0.03 electron. A positive imbalance makes Vzz more positive, but uneven p orbitals, which aren't counted, often outweigh it.", "The gradient at Au is less sure than the known error says. Those of linear gold(I) were 11 to 38% too small, and those of square-planar gold(III) up to 1.9 mm/s off, most of all where the measured one is near zero.", "At Sr and Mg, a coarser mesh of k-points may change the gradient by up to a quarter, or by 0.04 × 10²¹ V/m² where it is small.", "The remaining notes are on the crystal's structure and ground state.", "Another structure of this formula, one from Alexandria in space group C2/m, lies 14 meV per atom below the crystal."]}, "run_times": {"this_property": ["r²SCAN single point with electric field gradients (5 atoms, 2,880 k-points): 50 s on 4 vCPUs (Intel Xeon).", "r²SCAN single point with electric field gradients on a coarser k-mesh as a check (5 atoms, 1,536 k-points): 43 s on 4 vCPUs (Intel Xeon).", "r²SCAN single point (5 atoms, 648 k-points): 19 s on 4 vCPUs (Intel Xeon).", "Together these used 7.5 vCPU-minutes."]}}